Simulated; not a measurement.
{"formula": "LaYC3", "space_group": "I2_13", "property": "Bader charges", "method": {"name": "r²SCAN, with Bader's analysis of the density", "program": "our DFT code", "known_error": "In our tests on over 100 crystals, our DFT code's and VASP's mean charges of an element differed by 0.01 e in the median, and by about 0.3 e at most, in perchlorates, where our DFT code's match a calculation with all the electrons."}, "notes": ["A Bader charge is not an oxidation state: in a salt it's usually smaller, and in an alloy it also counts how the atoms share the space.", "Our own script averages the atoms' charges, and gives any maximum of the density on a bond between two like atoms of a non-metal or metalloid to those atoms.", "Electrons between the atoms, as in an electride, count as an atom's unless the density has a maximum there."], "values": {"mean_charges_e": {"La": 1.53, "Y": 1.72, "C": -1.08}, "mean_basin_volumes_Å3": {"La": 20.3, "Y": 15.7, "C": 14.0}}, "structure": {"cell": {"a": 8.546}, "sites": [["La", "8a", 0.3034, 0.3034, 0.3034], ["Y", "8a", 0.0499, 0.0499, 0.0499], ["C", "12b", 0.2862, 0, 0.25], ["C", "12b", 0.4412, 0, 0.25]], "relaxed_in": "r²SCAN", "starting_structure": "a calculated one from the Materials Project"}, "ground_state": {"method": "r²SCAN", "program": "our DFT code", "energy_above_hull_meV_per_atom": 82, "magnetic_order": "none"}, "run_times": {"this_property": ["Our DFT code, r²SCAN single point with Bader charges (20 atoms, 256 k-points): 65 s on 4 vCPUs (Intel Xeon)."]}}